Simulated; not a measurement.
{"formula": "Zr2PdSb", "space_group": "P2_1/m", "property": "Mössbauer parameters", "of": {"nucleus": "121Sb"}, "method": {"name": "r²SCAN", "program": "dft", "known_error": "In our tests its isomer shifts missed 16 measured ones by 0.5 mm/s on average, and its quadrupole couplings missed 83 measured ones of various elements, three of them Sb's, by 10% in the median."}, "notes": ["The parameters are for atoms at rest. Velocities are for the γ ray of 37.13 keV. The coupling is eQVzz, for the ground level's tabulated quadrupole moment Q of −543 mb (Stone, IAEA, INDC(NDS)-0833, 2021).", "The isomer shift is against InSb, from the density at the nucleus by a straight line that is fitted to the measured shifts of 16 sites. In our tests that line put InSb itself at +0.47 mm/s, and not at zero. How well it ranks similar crystals hasn't been tested.", "Spin–orbit coupling is left out, which can move the gradients at and beside Sb. In our tests it moved some heavy elements' by next to nothing, and Bi's in Bi₂Se₃ by over half."], "structure": {"cell": {"a": 5.645, "b": 4.046, "c": 7.958, "beta": 111.11}, "sites": [["Zr", "2e", 0.1957, 0.25, 0.4321], ["Zr", "2e", 0.2227, 0.25, 0.9203], ["Pd", "2e", 0.6773, 0.25, 0.3099], ["Sb", "2e", 0.6696, 0.25, 0.795]], "relaxed_in": "r²SCAN", "starting_structure": "a calculated one from the Alexandria database"}, "values": {"sites": {"Sb": {"isomer_shift_mm_per_s": 2.13, "quadrupole_coupling_mm_per_s": 1.82, "Vzz_1e21_V_per_m2": -4.15, "asymmetry": 0.66, "Vzz_axis": "at 81° to its shortest bond (to Pd)"}}}, "ground_state": {"method": "r²SCAN", "program": "dft", "energy_above_hull_meV_per_atom": 93, "magnetic_order": "none"}, "notes_on_the_results": {"notes": ["By Löwdin's projections, Sb's valence shell holds 1.50 s and 3.83 p electrons, of which the p orbital along the axis of Vzz holds 1.29 electrons, and the two across it 1.27 each on average. These counts move charge from anions to cations, so they compare only between sites with like neighbours, and to about 0.03 electron. In our tests an imbalance of under 0.2 electron followed the gradient poorly. In a few test crystals an s electron was worth about −19 mm/s of shift, and a p electron +1."]}, "run_times": {"this_property": ["r²SCAN single point with electric field gradients, 2 runs (8 atoms): 21 s (1,080 k-points) and 38 s (2,304 k-points) on 16 vCPUs (Intel Xeon).", "r²SCAN single point (8 atoms, 560 k-points): 9 s on 16 vCPUs (AMD EPYC).", "Together these used 18 vCPU-minutes."]}}